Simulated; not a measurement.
{"formula": "CdSiAsP", "space_group": "Cc", "property": "infrared spectrum", "method": {"name": "r²SCAN, from the harmonic vibrations at Γ and the Born charges", "program": "dft", "known_error": "In our tests of r²SCAN on 200 measured infrared and Raman lines of 41 crystals, half of the frequencies were within 1.6% and nine in ten within 7%, soft ones worst, but no intensity was compared with a measurement."}, "notes": ["By symmetry, the optical modes are 10A′ + 11A″, seen in both Raman and infrared spectra.", "Only a few kinds of bond are examined in naming a mode's motion, so it may also stretch others.", "The lines are at their harmonic, transverse frequencies. Stability away from Γ wasn't calculated. Intensities are areas, averaged over directions and for a mole of the formula as it's written. A relative one has the largest as 100. Brackets give the direction of the field that is absorbed. Only the main shares of the kinetic energy are given.", "The remaining notes are on the crystal's structure and ground state.", "The gap in r²SCAN is typically 20 to 30% too narrow, by our tests."], "caution": "Some of these results are doubtful; see the notes after them.", "values": {"infrared_active_lines": 21, "strongest_line_cm-1": 470, "its_intensity_km_per_mol": 323, "total_intensity_km_per_mol": 1286, "highest_polar_longitudinal_frequency_cm-1": 490, "lines": [{"frequency_cm-1": 59, "symmetry": "A″ (∥ b)", "relative_intensity": 0, "raman_active": true, "kinetic_energy": "Cd 71%, As 21%"}, {"frequency_cm-1": 60, "symmetry": "A′ (⊥ b)", "relative_intensity": 0, "raman_active": true, "kinetic_energy": "Cd 72%, As 17%"}, {"frequency_cm-1": 83, "symmetry": "A″ (∥ b)", "relative_intensity": 0, "raman_active": true, "kinetic_energy": "Cd 89%"}, {"frequency_cm-1": 94, "symmetry": "A′ (⊥ b)", "relative_intensity": 2, "raman_active": true, "kinetic_energy": "Cd 44%, As 29%, Si 20%"}, {"frequency_cm-1": 130, "symmetry": "A″ (∥ b)", "relative_intensity": 7, "raman_active": true, "kinetic_energy": "As 38%, Cd 36%, Si 18%"}, {"frequency_cm-1": 136, "symmetry": "A′ (⊥ b)", "relative_intensity": 10, "raman_active": true, "kinetic_energy": "Cd 40%, Si 25%, P 21%"}, {"frequency_cm-1": 189, "symmetry": "A″ (∥ b)", "relative_intensity": 10, "raman_active": true, "kinetic_energy": "As 78%, Cd 18%"}, {"frequency_cm-1": 192, "symmetry": "A′ (⊥ b)", "relative_intensity": 4, "raman_active": true, "kinetic_energy": "As 67%, Cd 22%"}, {"frequency_cm-1": 193, "symmetry": "A″ (∥ b)", "relative_intensity": 0, "raman_active": true, "kinetic_energy": "As 66%, Cd 24%"}, {"frequency_cm-1": 201, "symmetry": "A′ (⊥ b)", "relative_intensity": 13, "raman_active": true, "kinetic_energy": "As 63%, Cd 17%"}, {"frequency_cm-1": 269, "symmetry": "A′ (⊥ b)", "relative_intensity": 5, "raman_active": true, "kinetic_energy": "P 63%, Si 18%, As 16%"}, {"frequency_cm-1": 273, "symmetry": "A″ (∥ b)", "relative_intensity": 3, "raman_active": true, "kinetic_energy": "P 55%, As 24%"}, {"frequency_cm-1": 282, "symmetry": "A″ (∥ b)", "relative_intensity": 0, "raman_active": true, "kinetic_energy": "P 72%, Si 16%"}, {"frequency_cm-1": 285, "symmetry": "A′ (⊥ b)", "relative_intensity": 27, "raman_active": true, "kinetic_energy": "P 84%"}, {"frequency_cm-1": 300, "symmetry": "A″ (∥ b)", "relative_intensity": 8, "raman_active": true, "kinetic_energy": "P 55%, Si 22%, As 22%"}, {"frequency_cm-1": 377, "symmetry": "A′ (⊥ b)", "relative_intensity": 51, "raman_active": true, "kinetic_energy": "Si 74%, As 25%", "motion": "stretches Si–As"}, {"frequency_cm-1": 386, "symmetry": "A″ (∥ b)", "relative_intensity": 8, "raman_active": true, "kinetic_energy": "Si 89%", "motion": "stretches Si–As"}, {"frequency_cm-1": 419, "symmetry": "A′ (⊥ b)", "relative_intensity": 51, "raman_active": true, "kinetic_energy": "Si 67%, P 30%", "motion": "stretches Si–P and Si–As"}, {"frequency_cm-1": 435, "symmetry": "A″ (∥ b)", "relative_intensity": 0, "raman_active": true, "kinetic_energy": "Si 57%, P 42%", "motion": "stretches Si–P"}, {"frequency_cm-1": 447, "symmetry": "A″ (∥ b)", "relative_intensity": 97, "raman_active": true, "kinetic_energy": "Si 57%, P 41%", "motion": "stretches Si–P"}, {"frequency_cm-1": 470, "symmetry": "A′ (⊥ b)", "relative_intensity": 100, "raman_active": true, "kinetic_energy": "P 51%, Si 49%", "motion": "stretches Si–P"}]}, "structure": {"cell": {"a": 8.217, "b": 8.213, "c": 6.694, "beta": 127.05}, "sites": [["Cd", "4a", 0, 0.1332, 0], ["Si", "4a", 0.0128, 0.38, 0.5], ["As", "4a", 0.1545, 0.1443, 0.7493], ["P", "4a", 0.1121, 0.3991, 0.251]], "relaxed_in": "r²SCAN", "starting_structure": "a calculated one from the Open Quantum Materials Database"}, "ground_state": {"method": "r²SCAN", "program": "dft", "energy_above_hull_meV_per_atom": 3, "magnetic_order": "none"}, "notes_on_the_results": {"notes": ["The second strongest line, at 447 cm⁻¹, is 97% as strong as the strongest, so a small error could make them change places.", "The Born charges, as means over directions and each element's atoms, are 2.10 for Cd, 2.18 for Si, −1.95 for As and −2.33 for P."]}, "run_times": {"this_property": ["r²SCAN DFPT Γ-point phonons, permittivity and Born charges with their ground state (8 atoms, 128 k-points, further k-points of its own for the field's response): 90 s on 16 vCPUs (AMD EPYC)."]}}